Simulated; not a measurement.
{"formula": "CaPu2B10O19", "space_group": "C2", "property": "magnetic ground state among collinear orders", "method": {"name": "r²SCAN+U (U = 1 eV on Pu)", "program": "dft", "known_error": "Our tests don't give its error for the magnetic order of a compound of Np or Pu, and it can choose the wrong order, or give one to a crystal that really has none."}, "notes": ["The moments are spins alone, and a site's is that within a sphere whose radius is about 0.4 of its atom's shortest bond.", "The values with spin–orbit coupling rest on a further run, with no atom moved and the spins started along c. All the others leave it out. A small change in an actinide's spin doesn't show that the coupling matters little.", "The moments on plutonium are the spins alone, without the orbital moment, which opposes the spin and is usually as large or larger. The real moments on plutonium, and their order, may be quite different, or they may vanish. With five 5f electrons plutonium's real moment is about 1 μB at most, and with six it is zero, so a larger spin here doesn't mean a larger real moment.", "With spin–orbit coupling a gap in r²SCAN+U is usually too narrow, so it needn't be nearer the real one than the gap without."], "caution": "Some of these results are doubtful; see the notes after them.", "structure": {"cell": {"a": 10.935, "b": 6.529, "c": 9.072, "beta": 91.57}, "sites": [["Ca", "2a", 0, 0.0064, 0], ["Pu", "4c", 0.16, 0.1969, 0.6432], ["B", "4c", 0.0411, 0.5139, 0.3407], ["B", "4c", 0.0692, 0.8838, 0.3742], ["B", "4c", 0.113, 0.7535, 0.771], ["B", "4c", 0.1753, 0.2048, 0.2931], ["B", "4c", 0.2327, 0.2126, 0.0278], ["O", "2b", 0, 0.9573, 0.5], ["O", "4c", 0.0128, 0.9002, 0.7549], ["O", "4c", 0.0721, 0.3126, 0.3705], ["O", "4c", 0.0712, 0.5445, 0.7213], ["O", "4c", 0.115, 0.6686, 0.3881], ["O", "4c", 0.1453, 0.1935, 0.1364], ["O", "4c", 0.1471, 0.7446, 0.9285], ["O", "4c", 0.1818, 0.0025, 0.3636], ["O", "4c", 0.1923, 0.1904, 0.888], ["O", "4c", 0.214, 0.8208, 0.6812]], "relaxed_in": "r²SCAN+U (U = 1 eV on Pu)", "starting_structure": "a guess, made by putting other elements into another crystal's structure, and relaxing or resizing it with learned potentials"}, "values": {"magnetic_order": "ferromagnetic", "kind_of_order_is_decided_in_this_method": false, "net_moment_μB_per_formula_unit": 10.0, "magnetisation_T": 0.36, "site_moments_μB": {"Pu": 4.34}, "with_spin_orbit": {"sizes_of_spin_moments_μB": {"Pu": 4.18}, "net_spin_moment_μB_per_formula_unit": 9.69}, "without_it_on_the_same_k_points": {"sizes_of_spin_moments_μB": {"Pu": 4.34}, "net_spin_moment_μB_per_formula_unit": 10.0}, "list_of_orders": [{"order": "spins opposed in none of the Pu–Pu pairs at 4.30 Å, none at 4.64 Å and all at 7.44 Å", "energy_meV_per_magnetic_atom": -0.8}, {"order": "spins opposed in all of the Pu–Pu pairs at 4.30 Å, none at 4.64 Å and none at 7.44 Å", "energy_meV_per_magnetic_atom": -0.7}, {"order": "spins opposed in all of the Pu–Pu pairs at 4.30 Å, none at 4.64 Å and all at 7.44 Å", "energy_meV_per_magnetic_atom": -0.7}, {"order": "spins opposed in none of the Pu–Pu pairs at 4.30 Å, all at 4.64 Å and all at 7.44 Å", "energy_meV_per_magnetic_atom": -0.6}, {"order": "parallel spins", "energy_meV_per_magnetic_atom": 0}]}, "ground_state": {"method": "r²SCAN+U", "program": "dft", "energy_above_hull_meV_per_atom": 0}, "notes_on_the_results": {"notes": ["By their coarse meshes of k-points, the list's energies can be several meV off.", "The lowest orders that were compared lie within 1 meV per magnetic atom of each other, so in this method the crystal would order only below about 10 K, if at all, unless other pairs of spins couple more strongly.", "The magnetic order is undecided, since the lowest states are too close to rank with confidence. One of them has opposed spins and no net moment, and the values are for another.", "This is the lowest state found from nine collinear starts. The list's distances and energies, per Pu, are from rougher runs with fewer k-points, on the structure relaxed from parallel spins. With the full k-points, and relaxed only where that promised a gain, the best other state lies within 0.1 meV per Pu of it. In the rougher runs, an opposed order at −0.4 meV per Pu has a gap in r²SCAN+U that is 0.06 eV wider than parallel spins'. The list leaves out further states, from −0.6 up.", "The electrons with a U may settle in several states, and this is the lowest that a search found in this cell."]}}